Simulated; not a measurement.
{"formula": "Cs2CeBi2S6", "space_group": "C2/m", "property": "band gap", "method": {"name": "HSE06, without phonons or spin–orbit coupling, but for the values that name the coupling", "program": "dft", "known_error": "In our three tests on gaps that end in an empty f level, HSE06 without spin–orbit coupling lay 0 to 1.1 eV above the measured optical gap."}, "notes": ["The change that spin–orbit coupling makes to the gap is from HSE06 made self-consistent with it.", "Coordinates of k are in the reciprocal axes of the conventional cell.", "The remaining notes are on the crystal's structure and ground state.", "r²SCAN leaves the 4f electron of trivalent Ce at the Fermi level, which can make an insulator a metal. A partly filled 4f shell has several states in r²SCAN, and a calculation can end in one that is up to 0.1 eV per atom above the lowest."], "caution": "The crystal's structure or ground state is in some doubt; see the notes after the results.", "structure": {"cell": {"a": 7.072, "b": 12.265, "c": 8.535, "beta": 106.67}, "sites": [["Cs", "4g", 0, 0.1697, 0], ["Ce", "2c", 0, 0, 0.5], ["Bi", "4h", 0, 0.3326, 0.5], ["S", "4i", 0.2593, 0, 0.3162], ["S", "8j", 0.2255, 0.1626, 0.6842]], "relaxed_in": "r²SCAN+rVV10", "starting_structure": "a calculated one from the Alexandria database"}, "values": {"band_gap_eV": 1.99, "gap_type": "indirect", "valence_top_at": "zone-boundary point k = (0, 0, 0.5)", "conduction_bottom_at": "zone-boundary point k = (0, 1, 0)", "least_direct_gap_eV": 2.03, "least_direct_gap_at": "zone-boundary point k = (0, 0, 0.5)", "band_gap_with_spin_orbit_eV": 1.82, "gap_type_with_spin_orbit": "indirect, but nearly direct", "least_direct_gap_with_spin_orbit_eV": 1.85}, "ground_state": {"method": "r²SCAN+rVV10", "program": "dft", "energy_above_hull_meV_per_atom": 9, "band_gap_eV": 1.02, "band_gap_with_spin_orbit_eV": 0.93, "magnetic_order": "none"}, "notes_on_the_results": {"notes": ["The remaining notes are on the crystal's structure and ground state.", "Its Ce comes out tetravalent, with no moment, which is doubtful in a compound without N, O, F or Cl: in our tests Ce was trivalent in all 30 such compounds that had a gap and a measured structure, though most of their formulas ask for that. So the real crystal, if it exists, may have moments on Ce, and then a narrower gap or none, whatever the method's usual error."]}, "run_times": {"this_property": ["HSE06 single point with band energies, 2 runs (11 atoms): 31 s (12 k-points, bands at 2 k-points) and 2.8 min (48 k-points, bands at 3 k-points) on 16 vCPUs.", "HSE06+SOC single point with band energies (11 atoms, 12 k-points, bands at 2 k-points): 7.1 min on 16 vCPUs (Intel Xeon).", "Together these used 2.8 vCPU-hours."]}}